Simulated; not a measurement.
{"material": "amorphous SiO₂/largely crystalline HfO₂ with an oxide layer of 50% W and 50% Zr, at 10.9×10¹⁴ cations/cm²", "family": "thinner and thicker dipole layers between amorphous silica and largely crystalline hafnia", "design": {"dopant": "Zr", "codopant": "W", "share": 50, "cations": 12}, "added_cations_1e14_per_cm2": {"W": 5.44, "Zr": 5.44}, "method": "Learned potentials made this structure. NEP89 quenched the two films, and PET-MAD relaxed them, and then, with every mass set to 25 u, melted the middle of the stack at 5000 K, held it at 3200 K for 4.5 ps, cooled it to 1400 K in 9 ps and then to 100 K, and relaxed it. r²SCAN at 500 eV (PAW, Γ point, dipole correction) then relaxed it for up to 12 steps, towards 0.12 eV/Å. Atoms tagged 0 stayed where the potentials put them, and those tagged 2 moved as one body. The undoped stacks' and crystalline oxides' values were calculated beforehand in the DFT code, with the same PAW files. A threshold shift is the vacuum step of a blank, which is the same stack with a layer of HfO₂, less this stack's. The blank's layer has as many cations as this one. What HSE06 adds to the blank is taken from a blank with eight. No cell was tested for whether bonds still join the silica to the hafnia.", "check_against_measurements": "At this dose the method failed its check. With La, Al and Y, mean shifts from the blank were 0.37 V off, where predicting no shift gives 0.29, though the three came out in the measured order. From the stack with no layer, which wasn't the check's zero, they were 0.20 V off. The measured values were interpolated or scaled from other doses, and the other elements and quantities are unchecked at this one. No measured shift was compared for W. No measured shift was compared for Zr.", "limits": "There is no silicon channel, gate metal or fixed charge, and the layer was put at the interface by hand. The potentials have no explicit long-range electrostatics. PET-MAD's energies favour large dipoles more than r²SCAN's do, so it probably exaggerates differences between layers. The slab's free faces can set its gap. The melt's height is fixed by an assumed volume for each oxide, which the added thickness mostly repeats.", "note": "This is one small glass. Its step scatters from glass to glass by 0.6 to 1.2 V, depending on the layer, so only the mean of many is a prediction. A state's shares are as the DFT code divides it among the atoms, and another division would give other shares.", "zero_of_the_shifts": "The blank only adds HfO₂ to HfO₂, which should shift nothing, yet its vacuum step lies 0.41 ± 0.05 V from that of the stack with no layer, for an unknown cause. So the zero of these shifts is unsure by about that much, and those from the blank were mostly more negative than the measured ones. This layer's mean shift is negative from the blank and positive from the stack with no layer, so the calculation doesn't show which way it moves a threshold.", "threshold_shift_of_all_cells_V": {"mean": -0.16, "standard_error": 0.068, "cells": 128, "mean_from_the_stack_with_no_layer": 0.25}, "r2SCAN": {"vacuum_step_hafnia_less_silica_eV": -1.473, "slab_gap_eV": 3.445, "highest_filled_state_shares": {"O": 0.95, "Si": 0.0, "Hf": 0.04, "W": 0.0, "Zr": 0.01}, "lowest_empty_state_shares": {"O": 0.38, "Si": 0.0, "Hf": 0.04, "W": 0.53, "Zr": 0.05}, "threshold_shift_V": -0.183, "largest_force_left_eV_per_angstrom": 0.078, "dopants": {"W": {"effective_coordination_number": 4.19, "oxygen_bond_angstrom": 1.8, "share_of_its_oxygens_on_Si": 0.07, "share_of_its_oxygens_on_Hf": 0.3}, "Zr": {"effective_coordination_number": 5.39, "oxygen_bond_angstrom": 2.078, "share_of_its_oxygens_on_Si": 0.13, "share_of_its_oxygens_on_Hf": 0.29}}, "Si_O_Si_bridges": 45, "oxygens_on_one_Si": 6, "O_O_bonds": 0}, "structure_from_the_learned_potentials": {"cell_angstrom": [10.5, 10.5, 32.0], "elements": "O O O O O O O O Si O Si O O O Si O Si O O Si O Si O O Si Si Si O O O Si O O O Si O Si O O O Si O O O O O O O O Si Si Si Si O Si O O O O Si O O Si O Si O Si O O O Si Si Hf O O Hf Hf O O O O Hf O O O O O Hf O Hf O O O O Hf O O Hf O Hf O Hf O O O O O O Hf O O O O Hf Hf Hf O Hf O O Hf O O O Hf O Hf O O O Hf Hf O O Hf O Hf O O O Hf O Hf O W O O Zr O O O O Zr O O O O O O O O W Zr W O O O O Zr O W O Zr W O O O Zr O O O O O O O W", "tags": "001010101101101100101000000111100101010101101000101000101111001110101011212122221212212111121121211212122211222212112122112122122122112111121211111111111111111111111111111111111111111111", "positions_angstrom": [[5.346, 7.885, 5.661], [6.791, 5.822, 6.062], [6.731, 8.434, 13.173], [0.037, 2.566, 6.877], [6.303, 8.036, 10.228], [3.437, 4.273, 8.296], [8.561, 5.533, 12.188], [1.665, 0.792, 5.908], [3.434, 8.994, 11.125], [7.301, 2.154, 10.507], [1.586, 2.216, 6.671], [7.23, 4.947, 10.038], [0.054, 9.111, 10.475], [2.336, 8.826, 7.407], [7.338, 0.724, 9.7], [1.921, 3.179, 10.369], [7.77, 0.373, 6.509], [4.191, 5.452, 6.037], [6.628, 3.778, 12.41], [1.474, 7.513, 7.883], [5.225, 1.628, 12.104], [8.383, 5.905, 6.331], [7.542, 0.557, 8.105], [5.347, 9.317, 7.857], [9.937, 8.491, 6.121], [5.214, 8.133, 8.972], [2.143, 9.734, 6.046], [0.114, 3.876, 12.135], [4.544, 8.47, 12.148], [3.794, 8.347, 9.695], [9.931, 10.386, 11.263], [5.153, 6.782, 8.056], [8.458, 3.424, 8.196], [2.011, 2.5, 13.051], [2.932, 2.97, 9.111], [3.379, 0.106, 11.001], [5.375, 6.476, 6.459], [4.527, 9.382, 20.678], [8.534, 5.994, 7.956], [2.092, 8.415, 11.731], [9.028, 3.075, 6.698], [7.208, 9.827, 15.249], [9.863, 4.932, 9.929], [8.937, 9.77, 6.21], [0.315, 6.598, 11.712], [9.098, 7.178, 5.584], [3.725, 9.862, 5.605], [1.899, 6.135, 7.104], [8.525, 10.468, 10.465], [8.52, 4.809, 9.066], [5.97, 7.808, 11.837], [2.922, 4.879, 6.865], [5.168, 9.394, 6.228], [10.449, 7.977, 7.575], [6.06, 8.954, 14.587], [0.84, 8.941, 5.342], [5.835, 0.168, 10.047], [0.286, 1.293, 11.269], [9.713, 9.967, 12.809], [1.118, 2.656, 11.706], [6.382, 10.398, 5.796], [2.355, 1.893, 8.057], [0.914, 7.798, 10.83], [4.266, 2.285, 9.726], [6.74, 2.223, 12.062], [8.192, 1.866, 6.001], [4.644, 1.073, 10.706], [2.261, 3.598, 6.073], [1.476, 7.169, 9.452], [8.988, 4.465, 5.846], [9.997, 5.227, 11.522], [7.098, 5.105, 11.655], [4.036, 2.442, 26.233], [6.9, 0.689, 22.953], [2.747, 4.195, 26.603], [5.829, 7.746, 21.211], [1.371, 4.194, 25.133], [0.248, 9.444, 24.837], [8.028, 5.937, 24.643], [8.023, 9.439, 24.642], [0.97, 1.642, 16.823], [4.033, 9.442, 26.234], [1.657, 7.634, 19.956], [5.502, 5.943, 24.835], [5.187, 7.692, 26.654], [6.835, 7.825, 22.996], [2.774, 9.442, 24.651], [5.815, 4.215, 21.292], [1.729, 2.356, 21.096], [0.448, 3.989, 21.031], [6.992, 4.227, 22.991], [7.992, 7.691, 26.595], [4.227, 0.636, 22.608], [4.193, 7.643, 22.556], [1.37, 7.695, 25.135], [10.484, 5.931, 21.646], [2.742, 0.692, 26.605], [3.137, 9.414, 22.503], [1.614, 7.766, 22.721], [4.038, 5.942, 26.231], [9.516, 0.642, 22.888], [6.622, 4.194, 25.128], [6.659, 4.233, 19.315], [10.433, 7.695, 26.658], [5.189, 4.193, 26.656], [2.744, 7.695, 26.607], [6.277, 1.452, 19.103], [1.706, 4.179, 22.99], [9.281, 9.442, 26.226], [2.778, 5.946, 24.65], [0.251, 2.444, 24.837], [5.497, 9.444, 24.838], [4.647, 2.531, 21.079], [9.283, 2.443, 26.227], [5.724, 0.713, 21.118], [0.537, 0.69, 21.45], [5.184, 0.693, 26.658], [3.157, 2.498, 22.534], [7.991, 0.695, 26.591], [10.431, 0.693, 26.655], [8.05, 2.63, 19.34], [7.134, 2.453, 21.166], [7.994, 4.195, 26.604], [9.99, 9.438, 21.119], [6.614, 0.694, 25.126], [8.025, 2.451, 24.643], [8.299, 9.434, 22.565], [0.254, 5.945, 24.842], [10.436, 4.192, 26.657], [1.703, 0.673, 23.076], [1.368, 0.694, 25.133], [9.283, 5.941, 26.229], [5.553, 7.856, 15.732], [7.262, 6.057, 21.13], [6.617, 7.694, 25.125], [9.905, 9.904, 15.986], [3.023, 5.868, 22.467], [2.836, 9.325, 16.868], [7.253, 6.241, 17.125], [2.776, 2.44, 24.651], [8.578, 5.791, 22.641], [5.499, 2.444, 24.838], [8.429, 2.32, 22.658], [9.569, 3.963, 22.684], [0.196, 7.683, 21.023], [7.627, 1.396, 13.107], [2.086, 9.984, 20.867], [8.691, 0.21, 14.297], [3.784, 3.744, 18.766], [0.825, 3.917, 18.784], [9.122, 4.403, 20.02], [6.475, 7.379, 19.112], [2.001, 2.365, 15.079], [0.853, 4.045, 15.751], [4.265, 4.312, 22.755], [3.72, 0.65, 18.622], [6.003, 6.218, 12.032], [4.096, 7.668, 18.47], [2.03, 6.0, 17.474], [9.662, 2.084, 20.741], [1.861, 0.304, 14.621], [7.904, 3.188, 15.97], [4.672, 2.231, 17.908], [5.656, 7.015, 17.394], [0.848, 9.961, 18.58], [9.365, 7.699, 22.698], [2.203, 5.157, 20.707], [4.648, 5.938, 20.729], [8.064, 5.852, 19.038], [2.337, 7.978, 14.513], [10.395, 0.37, 17.393], [4.753, 5.535, 17.286], [3.335, 5.62, 19.078], [0.629, 4.919, 17.338], [9.411, 7.312, 19.819], [8.662, 3.713, 17.532], [8.976, 1.078, 18.222], [2.98, 9.4, 19.058], [7.038, 9.5, 21.0], [3.614, 2.344, 16.072], [9.778, 6.022, 17.569], [9.093, 1.96, 15.304], [6.323, 2.541, 16.483], [4.66, 9.804, 14.473], [7.736, 4.523, 14.933], [2.933, 9.451, 15.11]]}, "structure_after_r2SCAN": {"cell_angstrom": [10.5, 10.5, 32.0], "elements": "O O O O O O O O Si O Si O O O Si O Si O O Si O Si O O Si Si Si O O O Si O O O Si O Si O O O Si O O O O O O O O Si Si Si Si O Si O O O O Si O O Si O Si O Si O O O Si Si Hf O O Hf Hf O O O O Hf O O O O O Hf O Hf O O O O Hf O O Hf O Hf O Hf O O O O O O Hf O O O O Hf Hf Hf O Hf O O Hf O O O Hf O Hf O O O Hf Hf O O Hf O Hf O O O Hf O Hf O W O O Zr O O O O Zr O O O O O O O O W Zr W O O O O Zr O W O Zr W O O O Zr O O O O O O O W", "tags": "001010101101101100101000000111100101010101101000101000101111001110101011212122221212212111121121211212122211222212112122112122122122112111121211111111111111111111111111111111111111111111", "positions_angstrom": [[5.346, 7.885, 5.661], [6.791, 5.822, 6.062], [6.959, 8.565, 12.965], [0.037, 2.566, 6.877], [6.346, 8.038, 10.174], [3.437, 4.273, 8.296], [8.638, 5.623, 12.132], [1.665, 0.792, 5.908], [3.503, 9.007, 11.169], [7.408, 2.15, 10.518], [1.586, 2.216, 6.671], [7.245, 4.943, 10.054], [0.122, 9.071, 10.396], [2.336, 8.826, 7.407], [7.382, 0.724, 9.701], [1.866, 3.246, 10.29], [7.77, 0.373, 6.509], [4.191, 5.452, 6.037], [6.776, 3.799, 12.444], [1.474, 7.513, 7.883], [5.367, 1.664, 12.14], [8.383, 5.905, 6.331], [7.542, 0.557, 8.105], [5.347, 9.317, 7.857], [9.937, 8.491, 6.121], [5.214, 8.133, 8.972], [2.143, 9.734, 6.046], [0.104, 3.834, 12.113], [4.632, 8.442, 12.155], [3.822, 8.392, 9.719], [10.005, 10.358, 11.166], [5.153, 6.782, 8.056], [8.458, 3.424, 8.196], [2.133, 2.474, 12.867], [2.932, 2.97, 9.111], [3.475, 0.121, 11.13], [5.375, 6.476, 6.459], [5.219, 9.542, 20.42], [8.534, 5.994, 7.956], [2.141, 8.433, 11.73], [9.028, 3.075, 6.698], [7.573, 9.888, 15.141], [9.881, 4.929, 9.906], [8.937, 9.77, 6.21], [0.439, 6.553, 11.695], [9.098, 7.178, 5.584], [3.725, 9.862, 5.605], [1.899, 6.135, 7.104], [8.567, 10.423, 10.431], [8.52, 4.809, 9.066], [6.072, 7.837, 11.784], [2.922, 4.879, 6.865], [5.168, 9.394, 6.228], [10.449, 7.977, 7.575], [6.42, 9.057, 14.428], [0.84, 8.941, 5.342], [5.872, 0.206, 10.066], [0.321, 1.285, 11.156], [9.884, 9.93, 12.721], [1.128, 2.652, 11.618], [6.382, 10.398, 5.796], [2.355, 1.893, 8.057], [0.994, 7.778, 10.816], [4.237, 2.299, 9.805], [6.893, 2.24, 12.084], [8.192, 1.866, 6.001], [4.708, 1.108, 10.772], [2.261, 3.598, 6.073], [1.546, 7.146, 9.441], [8.988, 4.465, 5.846], [10.061, 5.221, 11.494], [7.175, 5.139, 11.668], [4.793, 2.616, 25.977], [7.63, 0.86, 22.69], [3.504, 4.369, 26.347], [6.538, 7.915, 20.95], [2.128, 4.368, 24.878], [1.005, 9.618, 24.581], [8.785, 6.111, 24.387], [8.78, 9.613, 24.386], [1.471, 1.728, 16.637], [4.79, 9.616, 25.978], [2.38, 7.742, 19.745], [6.258, 6.117, 24.58], [5.944, 7.866, 26.398], [7.556, 8.019, 22.734], [3.531, 9.616, 24.395], [6.52, 4.392, 21.055], [2.42, 2.514, 20.854], [1.146, 4.144, 20.771], [7.732, 4.395, 22.735], [8.749, 7.865, 26.339], [4.949, 0.802, 22.341], [4.913, 7.8, 22.291], [2.127, 7.869, 24.879], [11.233, 6.094, 21.416], [3.499, 0.866, 26.349], [3.857, 9.577, 22.251], [2.338, 7.943, 22.495], [4.795, 6.116, 25.975], [10.242, 0.815, 22.645], [7.379, 4.368, 24.872], [7.357, 4.444, 19.079], [11.19, 7.869, 26.402], [5.946, 4.367, 26.4], [3.501, 7.869, 26.351], [6.9, 1.669, 18.844], [2.439, 4.346, 22.738], [10.038, 9.616, 25.97], [3.535, 6.12, 24.394], [1.008, 2.618, 24.581], [6.254, 9.618, 24.582], [5.336, 2.718, 20.84], [10.04, 2.617, 25.971], [6.414, 0.884, 20.85], [1.238, 0.854, 21.204], [5.941, 0.867, 26.402], [3.866, 2.672, 22.279], [8.748, 0.869, 26.335], [11.188, 0.867, 26.399], [8.712, 2.819, 19.103], [7.817, 2.625, 20.916], [8.751, 4.37, 26.348], [10.684, 9.595, 20.899], [7.371, 0.868, 24.87], [8.782, 2.625, 24.387], [9.005, 9.602, 22.306], [1.011, 6.119, 24.586], [11.193, 4.366, 26.401], [2.435, 0.842, 22.814], [2.125, 0.868, 24.877], [10.04, 6.115, 25.973], [5.992, 7.884, 15.498], [7.966, 6.237, 20.894], [7.374, 7.868, 24.869], [10.324, 9.982, 15.861], [3.739, 6.032, 22.208], [3.224, 9.329, 16.72], [7.948, 6.473, 16.86], [3.533, 2.614, 24.395], [9.303, 5.941, 22.382], [6.256, 2.618, 24.582], [9.143, 2.482, 22.395], [10.298, 4.117, 22.434], [0.9, 7.842, 20.799], [7.842, 1.449, 13.108], [2.774, 10.128, 20.628], [9.057, 0.296, 14.229], [4.402, 3.823, 18.475], [1.48, 4.043, 18.523], [9.81, 4.594, 19.787], [7.164, 7.54, 18.875], [2.442, 2.388, 14.874], [1.44, 4.137, 15.516], [4.993, 4.498, 22.519], [4.384, 0.708, 18.295], [6.092, 6.257, 12.063], [4.766, 7.79, 18.234], [2.737, 6.103, 17.203], [10.352, 2.252, 20.482], [2.22, 0.301, 14.472], [8.516, 3.348, 15.712], [5.269, 2.329, 17.583], [6.311, 7.138, 17.18], [1.412, 10.09, 18.437], [10.084, 7.855, 22.452], [2.916, 5.264, 20.454], [5.336, 6.082, 20.464], [8.756, 6.038, 18.781], [2.723, 7.979, 14.38], [10.929, 0.442, 17.235], [5.504, 5.603, 17.135], [4.017, 5.717, 18.831], [1.308, 5.053, 17.085], [10.135, 7.46, 19.585], [9.271, 3.847, 17.283], [9.535, 1.196, 18.048], [3.623, 9.501, 18.834], [7.741, 9.679, 20.734], [4.116, 2.361, 15.784], [10.457, 6.15, 17.318], [9.67, 2.087, 15.039], [6.908, 2.719, 16.164], [5.026, 9.909, 14.375], [8.412, 4.708, 14.705], [3.307, 9.462, 14.963]]}, "run_times": ["melt and quench of 2 cells with the learned potential PET-MAD, 64 runs (186 atoms): 4,592 to 6,851 s each on 4 vCPUs (AMD EPYC).", "r²SCAN relaxation, 128 runs (186 atoms): 148 to 1,033 s each on 16 vCPUs (AMD EPYC, Intel Xeon).", "HSE06 single point, 4 runs (186 atoms): 611 to 1,264 s each on 16 vCPUs (AMD EPYC, Intel Xeon)."]}